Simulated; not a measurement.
{"formula": "C5H10N2O8Zn", "space_group": "P-1", "property": "spin–orbit splittings at the band edges", "method": {"name": "r²SCAN with spin–orbit coupling", "program": "dft", "known_error": "In our tests on 11 semiconductors with no atom heavier than tellurium, r²SCAN's split-off energies were typically 5% under the measured ones (in Carrier and Wei, arXiv:cond-mat/0403409), while its gaps are usually too narrow, and its spin splittings have had only one test against measurement (Sakano et al., arXiv:1205.3005)."}, "notes": ["The bands, and so the gap, were made self-consistent with spin–orbit coupling, with no atom moved.", "The crystal has an inversion, which with time reversal keeps every level twofold, so no band's spins are split.", "Coordinates of k are in the reciprocal axes of the conventional cell.", "The remaining notes are on the crystal's structure and ground state.", "In a crystal of molecules, the gap in r²SCAN+rVV10 was typically 35 to 45% narrower than by G₀W₀ in our tests."], "values": {"r²SCAN_gap_without_the_coupling_eV": 4.07, "r²SCAN_gap_with_the_coupling_eV": 4.07, "valence_top_at": "zone-boundary point k = (0.5, 0.5, 0)", "conduction_bottom_at": "zone-boundary point k = (0.5, 0.5, 0.5)", "valence_spin_splitting_meV": 0, "valence_spin_splitting_coefficient_α_eV_Å": 0, "conduction_spin_splitting_meV": 0, "conduction_spin_splitting_coefficient_α_eV_Å": 0}, "structure": {"cell": {"a": 6.071, "b": 7.546, "c": 10.811, "alpha": 86.37, "beta": 80.17, "gamma": 78.97}, "sites": [["N", "2i", 0.1368, 0.2159, 0.3369], ["N", "2i", 0.2367, 0.1577, 0.4351], ["H", "2i", 0.1069, 0.9249, 0.1441], ["H", "2i", 0.1843, 0.257, 0.8913], ["H", "2i", 0.1711, 0.6018, 0.1957], ["H", "2i", 0.2569, 0.6402, 0.4236], ["H", "2i", 0.2346, 0.4428, 0.9175], ["H", "2i", 0.2823, 0.9474, 0.0188], ["H", "2i", 0.3218, 0.7638, 0.8719], ["H", "2i", 0.3986, 0.0827, 0.4208], ["H", "2i", 0.4108, 0.4994, 0.2195], ["H", "2i", 0.3963, 0.9376, 0.8056], ["Zn", "2i", 0.2241, 0.2592, 0.1365], ["C", "2i", 0.0724, 0.6963, 0.6168], ["C", "2i", 0.0984, 0.2052, 0.5447], ["C", "2i", 0.1055, 0.6993, 0.4856], ["C", "2i", 0.1749, 0.1517, 0.6665], ["C", "2i", 0.2234, 0.6176, 0.7076], ["O", "2i", 0.0481, 0.2175, 0.7645], ["O", "2i", 0.136, 0.6402, 0.8245], ["O", "2i", 0.1894, 0.0094, 0.0923], ["O", "2i", 0.2544, 0.3169, 0.9479], ["O", "2i", 0.299, 0.5087, 0.1612], ["O", "2i", 0.3589, 0.0424, 0.6665], ["O", "2i", 0.4203, 0.5405, 0.6699], ["O", "2i", 0.4208, 0.8511, 0.8775]], "relaxed_in": "r²SCAN+rVV10", "starting_structure": "a measured one from the Crystallography Open Database"}, "ground_state": {"method": "r²SCAN+rVV10", "program": "dft", "energy_above_hull_meV_per_atom": 120, "magnetic_order": "none"}, "notes_on_the_results": {"notes": ["Without the coupling, neither edge is a threefold level that lies clear of the other bands, so no split-off energy is given."]}, "run_times": {"this_property": ["r²SCAN single point, 2 runs (52 atoms): 10 s (24 k-points) and 32 s (90 k-points) on 16 vCPUs (Intel Xeon).", "r²SCAN single point with band energies, 3 runs (52 atoms, 24 k-points): from 16 s (bands at 30 k-points) to 36 s (bands at 111 k-points) on 16 vCPUs (Intel Xeon), summing to 77 s.", "r²SCAN+SOC single point with band energies (52 atoms, 24 k-points, with a search for the band edges over many further k-points): 27 s on 16 vCPUs (Intel Xeon).", "Together these used 39 vCPU-minutes."]}}